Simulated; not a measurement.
{"formula": "Ba2CoF6", "space_group": "C2/m", "property": "effective masses", "method": {"name": "r²SCAN+U without spin–orbit coupling or phonons, as the bare bands' conductivity masses, averaged over each edge's carriers at 300 K", "program": "The DFT code and BoltzTraP2 26.3.1"}, "notes": ["A carrier's mass is the harmonic mean over directions.", "The distance to the next band is the least at one k-point, among the states within 0.1 eV of the edge.", "The masses are averaged over magnetic domains.", "The moments are held in their order, which a real crystal may have lost at 300 K. Another order, even of nearly the same energy, can halve or double a heavy mass.", "Values are capped at 50 mₑ. A heavier mass is only rough, and the interpolation's noise can make it far too light.", "These masses can depend strongly on the U, and with the same U two codes differed by a quarter in one of our tests. Real carriers in such a crystal may hop as small polarons, which are left out.", "The remaining notes are on the crystal's structure and ground state.", "In our tests on five chlorides and bromides, the gap in r²SCAN with a U was up to 1.5 eV too narrow. We have tested no fluoride, whose gap may be several eV too narrow.", "r²SCAN+U can choose the wrong magnetic order, or give one to a crystal that really has none.", "With a U, an order of the d orbitals can distort a crystal far more than it really does."], "caution": "Some of these results are doubtful; see the notes after them.", "structure": {"cell": {"a": 10.126, "b": 5.67, "c": 6.056, "beta": 126.29}, "sites": [["Ba", "4i", 0.247, 0, 0.7452], ["Co", "2a", 0, 0, 0], ["F", "4i", 0.2405, 0, 0.3086], ["F", "8j", 0.0346, 0.2449, 0.7991]], "relaxed_in": "r²SCAN+U (U = 2.3 eV on Co)", "starting_structure": "a calculated one from the Alexandria database"}, "values": {"electron_mass_mₑ": "over 50", "electron_masses_by_direction_mₑ": {"at 13° from a": "over 50", "at 13° from the normal to the ab plane": "over 50", "along b": "over 50"}, "electron_density_of_states_mass_mₑ": 33, "effective_density_of_conduction_states_at_300_K_per_cm3": 4.7e+21, "distance_to_the_next_conduction_band_of_its_spin_eV": 1.02, "hole_mass_mₑ": "over 50", "hole_masses_by_direction_mₑ": {"at 20° from the normal to the ab plane": "over 50", "along b": "over 50", "at 20° from a": "over 50"}, "hole_density_of_states_mass_mₑ": 38, "effective_density_of_valence_states_at_300_K_per_cm3": 5.8e+21, "distance_to_the_next_valence_band_of_its_spin_eV": 0.03}, "ground_state": {"method": "r²SCAN+U", "program": "dft", "energy_above_hull_meV_per_atom": 62, "magnetic_order": "antiferromagnetic", "kind_of_order_is_decided_in_this_method": false}, "notes_on_the_results": {"notes": ["Electrons: 320 mₑ at 13° from a, 690 at 13° from the normal to the ab plane and 700 along b, with a harmonic mean of 500. Their density-of-states mass, with all bands and valleys, is 32.7 mₑ. At the edge's own wavevector, the next band of its spin lies 1.37 eV higher. Among the states within 0.1 eV of the edge, that vertical distance falls to about 1.02 eV.", "Holes: 190 mₑ at 20° from the normal to the ab plane, 460 along b and 840 at 20° from a, with a harmonic mean of 340. Their density-of-states mass, with all bands and valleys, is 37.8 mₑ. At the edge's own wavevector, the next band of its spin lies 0.08 eV lower. Among the states within 0.1 eV of the edge, that vertical distance falls to about 0.03 eV.", "The magnetic cell is twice as large as the crystal's primitive cell. That folds the bands, so the next band can be the same one, brought from another wavevector.", "The remaining notes are on the crystal's structure and ground state.", "The crystal's relaxation began in space group I4/mmm with 9 atoms in the primitive cell, and didn't keep that symmetry.", "Another structure of this formula, one built by analogy with a form of Ba₂CuF₆, in space group Cmce, lies 61 meV per atom below the crystal.", "Another structure of this formula, one from the Materials Project in space group I4/mmm, lies 55 meV per atom below the crystal.", "The magnetic order is undecided, since the lowest states are too close to rank with confidence.", "The gap depends on the order: in r²SCAN+U and on the same k-points, another state, with a net moment of 3.0 μB per formula unit, has a gap that is 0.07 eV narrower."], "on_the_method": {"known_error": "We have no test on magnets or on bands as narrow as its electrons' and holes', whose masses depend strongly on the functional and the U, and whose real carriers often hop as small polarons."}}, "run_times": {"this_property": ["r²SCAN+U single point with band energies, 5 runs (18 atoms, 150 k-points, spin-polarised): from 11 s (bands at 1 k-point) to 94 s (bands at 320 k-points) on 16 vCPUs, summing to 4.5 min.", "BoltzTraP2, band interpolation and Boltzmann transport (18 atoms, 6 bands, 98 irreducible k-points): 3 s on 4 vCPUs (AMD EPYC).", "Together these used 72 vCPU-minutes."]}}